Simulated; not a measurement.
{"material": "amorphous SiO₂/largely crystalline HfO₂ with an oxide layer of 75% Al and 25% Lu", "family": "dipole layers between amorphous silica and largely crystalline hafnia", "design": {"dopant": "Al", "codopant": "Lu", "share": 25}, "added_cations_1e14_per_cm2": {"Al": 5.44, "Lu": 1.81}, "method": "Learned potentials made this structure. NEP89 quenched the two films, and PET-MAD relaxed them, and then, with every mass set to 25 u, melted the middle of the stack at 5000 K, held it at 3200 K for 4.5 ps, cooled it to 1400 K in 9 ps and then to 100 K, and relaxed it. r²SCAN at 500 eV (PAW, Γ point, dipole correction) then relaxed it for up to 12 steps, towards 0.12 eV/Å. Atoms tagged 0 stayed where the potentials put them, and those tagged 2 moved as one body. The undoped stacks' and crystalline oxides' values were calculated beforehand in the DFT code, with the same PAW files. A threshold shift is the vacuum step of a blank, which is the same stack with a layer of HfO₂, less this stack's.", "check_against_measurements": "This method missed its check: for six elements, differences between mean shifts were 0.32 V off, where 0.25 was allowed and predicting no change gives 0.44. That supports a large change's direction, and not its size. The other quantities are unchecked. Measured with Al alone, in other stacks: +40 mV for each 10¹⁴/cm² (Suarez-Segovia et al., IEEE Electron Device Letters), and +0.12 V for 0.56 nm of its oxide (Zheng et al., IEEE Transactions on Electron Devices, 2022). No measured shift was compared for Lu.", "limits": "There is no silicon channel, gate metal or fixed charge, and the layer was put at the interface by hand. The potentials have no explicit long-range electrostatics. PET-MAD's energies favour large dipoles more than r²SCAN's do, so it probably exaggerates differences between layers. The slab's free faces can set its gap. The melt's height is fixed by an assumed volume for each oxide, which the added thickness mostly repeats.", "note": "This is one small glass. Its step scatters from glass to glass by 0.6 to 1.2 V, depending on the layer, so only the mean of many is a prediction. A state's shares are as the DFT code divides it among the atoms, and another division would give other shares.", "zero_of_the_shifts": "The blank only adds HfO₂ to HfO₂, which should shift nothing, yet its vacuum step lies 0.26 ± 0.05 V from that of the stack with no layer, for an unknown cause. So the zero of these shifts is unsure by about that much, and those from the blank were mostly more negative than the measured ones. This layer's mean shift is negative from the blank and positive from the stack with no layer, so the calculation doesn't show which way it moves a threshold.", "threshold_shift_of_all_cells_V": {"mean": -0.041, "standard_error": 0.077, "cells": 127, "mean_from_the_stack_with_no_layer": 0.223}, "r2SCAN": {"vacuum_step_hafnia_less_silica_eV": -1.044, "slab_gap_eV": 3.586, "highest_filled_state_shares": {"Si": 0.0, "O": 0.95, "Hf": 0.05, "Al": 0.0, "Lu": 0.0}, "lowest_empty_state_shares": {"Si": 0.42, "O": 0.51, "Hf": 0.02, "Al": 0.02, "Lu": 0.03}, "threshold_shift_V": -0.117, "largest_force_left_eV_per_angstrom": 0.068, "dopants": {"Al": {"effective_coordination_number": 4.09, "oxygen_bond_angstrom": 1.783, "share_of_its_oxygens_on_Si": 0.45, "share_of_its_oxygens_on_Hf": 0.64}, "Lu": {"effective_coordination_number": 4.76, "oxygen_bond_angstrom": 2.173, "share_of_its_oxygens_on_Si": 0.7, "share_of_its_oxygens_on_Hf": 0.7}}, "Si_O_Si_bridges": 38, "oxygens_on_one_Si": 19, "O_O_bonds": 0}, "structure_from_the_learned_potentials": {"cell_angstrom": [10.5, 10.5, 29.0], "elements": "Si Si O O Si O Si O Si Si O O O O O O Si O O Si O O Si O O O O O Si O O O O Si O O Si Si O O Si O Si Si O O Si Si O O O O O O Si O O O O O O O Si O O Si O Si Si O O Si O O O O O O Hf O Hf O O O Hf O O O O O O O Hf O O Hf O O O Hf O Hf Hf Hf Hf O Hf O Hf Hf O Hf O O O O O Hf O O Hf Hf O O Hf Hf O O O O O O O O O Hf Hf O O O Hf O Hf Hf O Al O O O Al Al Al O O Lu O O O Al Lu O O O Al", "tags": "01010000111000011101111001001111111001100001110001010110001110011110111022211112211121111122122211112122122121122121211221212111121112221121111211111111111111111111", "positions_angstrom": [[4.026, 0.804, 6.242], [4.306, 3.555, 12.284], [7.85, 9.579, 5.396], [7.967, 6.155, 10.046], [6.425, 9.243, 6.153], [7.815, 1.216, 8.609], [9.622, 6.257, 6.071], [5.628, 2.714, 8.889], [4.672, 8.293, 10.844], [8.696, 4.709, 10.337], [1.69, 6.022, 11.884], [0.784, 2.546, 5.551], [5.471, 4.987, 5.602], [0.204, 5.222, 5.37], [9.85, 6.064, 7.69], [5.792, 7.733, 9.778], [7.113, 2.32, 9.491], [1.709, 9.817, 9.468], [6.724, 6.075, 7.663], [6.549, 6.394, 9.266], [10.232, 4.65, 9.848], [2.441, 1.708, 9.676], [1.353, 4.437, 15.106], [9.876, 7.841, 5.724], [8.093, 5.905, 5.561], [4.618, 9.895, 10.921], [2.8, 4.302, 5.49], [1.184, 4.244, 7.563], [5.369, 7.977, 13.861], [7.346, 1.619, 10.974], [1.59, 6.26, 9.185], [7.908, 3.688, 9.367], [5.388, 4.2, 13.212], [4.736, 4.024, 9.205], [4.026, 3.652, 10.71], [3.598, 0.368, 7.775], [8.024, 10.09, 8.519], [1.766, 7.0, 10.617], [8.464, 0.101, 12.76], [4.524, 2.376, 6.086], [1.084, 0.961, 5.854], [5.212, 10.276, 5.769], [9.383, 9.387, 5.965], [8.442, 0.909, 14.204], [0.591, 3.908, 13.785], [2.723, 0.096, 13.945], [1.238, 4.073, 5.952], [2.177, 0.593, 8.564], [4.113, 4.438, 7.743], [9.565, 7.831, 15.788], [6.049, 7.687, 5.755], [3.197, 7.726, 10.471], [2.629, 0.649, 5.373], [7.844, 9.64, 10.098], [8.34, 0.305, 11.156], [6.734, 9.429, 7.756], [9.28, 9.691, 7.571], [1.032, 0.646, 7.442], [3.453, 2.348, 12.832], [8.698, 4.157, 11.818], [0.479, 8.089, 10.796], [10.432, 10.447, 5.272], [4.257, 4.004, 6.185], [9.567, 2.01, 14.501], [5.545, 5.251, 9.8], [0.596, 9.686, 10.62], [9.896, 0.279, 10.556], [0.467, 5.274, 8.583], [1.42, 9.738, 13.541], [6.886, 7.49, 14.019], [1.34, 10.28, 11.976], [6.55, 6.152, 6.068], [5.491, 9.76, 22.916], [7.957, 8.341, 21.573], [2.941, 9.884, 23.029], [9.828, 6.154, 13.537], [1.799, 8.654, 16.505], [0.29, 1.177, 21.048], [0.172, 1.055, 18.857], [10.464, 9.912, 23.072], [9.793, 1.337, 22.719], [1.746, 5.985, 14.968], [0.272, 8.161, 21.024], [8.902, 0.505, 19.51], [9.56, 4.675, 22.586], [7.903, 6.286, 16.785], [3.948, 0.376, 16.418], [7.116, 6.447, 19.457], [1.051, 2.929, 19.278], [0.258, 4.882, 20.853], [3.052, 6.542, 22.957], [7.981, 4.489, 21.402], [3.015, 1.688, 15.152], [0.556, 3.0, 22.866], [8.426, 6.367, 23.047], [6.712, 9.946, 21.346], [1.524, 10.024, 19.344], [5.794, 9.053, 16.851], [5.22, 5.15, 20.867], [0.476, 4.789, 18.524], [5.52, 1.285, 21.11], [1.679, 8.197, 18.505], [4.196, 8.224, 22.467], [1.886, 2.996, 21.34], [3.863, 8.885, 16.211], [2.709, 8.251, 21.053], [1.597, 9.947, 21.423], [9.079, 4.527, 18.403], [4.248, 1.037, 22.72], [5.474, 1.761, 19.067], [0.159, 10.067, 14.466], [9.618, 8.016, 22.624], [0.366, 6.427, 22.928], [10.143, 9.765, 17.526], [2.786, 4.789, 21.112], [5.119, 5.961, 18.046], [5.773, 1.728, 23.728], [3.786, 4.932, 19.193], [6.292, 10.172, 19.316], [8.643, 2.947, 23.428], [6.922, 6.316, 21.529], [7.135, 4.867, 18.091], [8.031, 0.857, 21.998], [3.9, 2.942, 19.201], [4.315, 4.924, 22.621], [5.906, 8.055, 18.683], [5.437, 8.199, 20.737], [0.051, 6.9, 18.184], [2.666, 4.83, 17.54], [3.472, 3.001, 22.79], [7.914, 8.533, 18.236], [3.724, 8.261, 18.142], [4.966, 2.257, 15.137], [5.544, 6.753, 22.903], [2.726, 1.133, 21.198], [1.679, 6.451, 21.358], [5.939, 0.527, 15.561], [0.336, 4.059, 16.36], [6.004, 4.28, 23.408], [9.403, 1.742, 17.379], [8.304, 6.5, 14.832], [2.11, 6.332, 19.358], [8.085, 0.012, 17.82], [6.833, 2.794, 22.488], [4.41, 7.219, 15.005], [6.406, 3.477, 14.65], [7.999, 4.481, 14.414], [5.165, 9.523, 14.347], [4.95, 7.693, 12.344], [9.444, 4.332, 13.341], [0.165, 9.186, 15.96], [9.053, 7.463, 17.484], [7.055, 1.807, 14.179], [8.02, 10.445, 15.482], [3.193, 0.783, 11.384], [6.63, 3.252, 19.2], [6.064, 4.342, 16.213], [1.398, 1.548, 16.298], [1.078, 6.57, 13.427], [4.114, 5.285, 16.047], [6.499, 1.284, 17.334], [2.82, 3.73, 15.125], [1.672, 8.188, 13.528], [10.344, 2.316, 16.048]]}, "structure_after_r2SCAN": {"cell_angstrom": [10.5, 10.5, 29.0], "elements": "Si Si O O Si O Si O Si Si O O O O O O Si O O Si O O Si O O O O O Si O O O O Si O O Si Si O O Si O Si Si O O Si Si O O O O O O Si O O O O O O O Si O O Si O Si Si O O Si O O O O O O Hf O Hf O O O Hf O O O O O O O Hf O O Hf O O O Hf O Hf Hf Hf Hf O Hf O Hf Hf O Hf O O O O O Hf O O Hf Hf O O Hf Hf O O O O O O O O O Hf Hf O O O Hf O Hf Hf O Al O O O Al Al Al O O Lu O O O Al Lu O O O Al", "tags": "01010000111000011101111001001111111001100001110001010110001110011110111022211112211121111122122211112122122121122121211221212111121112221121111211111111111111111111", "positions_angstrom": [[4.026, 0.804, 6.242], [4.32, 3.666, 12.243], [7.85, 9.579, 5.396], [7.985, 6.152, 10.05], [6.425, 9.243, 6.153], [7.815, 1.216, 8.609], [9.622, 6.257, 6.071], [5.628, 2.714, 8.889], [4.693, 8.318, 10.792], [8.709, 4.704, 10.336], [1.792, 6.052, 11.854], [0.784, 2.546, 5.551], [5.471, 4.987, 5.602], [0.204, 5.222, 5.37], [9.85, 6.064, 7.69], [5.812, 7.744, 9.74], [7.115, 2.325, 9.486], [1.697, 9.766, 9.374], [6.724, 6.075, 7.663], [6.573, 6.399, 9.263], [10.246, 4.643, 9.848], [2.402, 1.682, 9.701], [1.44, 4.496, 15.053], [9.876, 7.841, 5.724], [8.093, 5.905, 5.561], [4.631, 9.916, 10.89], [2.8, 4.302, 5.49], [1.184, 4.244, 7.563], [5.439, 8.017, 13.779], [7.36, 1.622, 10.962], [1.604, 6.258, 9.155], [7.918, 3.688, 9.36], [5.425, 4.301, 13.154], [4.751, 4.04, 9.192], [4.001, 3.708, 10.676], [3.598, 0.368, 7.775], [8.024, 10.09, 8.519], [1.808, 7.014, 10.571], [8.534, 0.119, 12.708], [4.524, 2.376, 6.086], [1.084, 0.961, 5.854], [5.212, 10.276, 5.769], [9.383, 9.387, 5.965], [8.494, 0.974, 14.12], [0.684, 3.937, 13.742], [2.766, 0.196, 13.733], [1.238, 4.073, 5.952], [2.177, 0.593, 8.564], [4.113, 4.438, 7.743], [9.642, 7.902, 15.692], [6.049, 7.687, 5.755], [3.227, 7.75, 10.397], [2.629, 0.649, 5.373], [7.824, 9.632, 10.093], [8.361, 0.309, 11.11], [6.734, 9.429, 7.756], [9.28, 9.691, 7.571], [1.032, 0.646, 7.442], [3.486, 2.456, 12.808], [8.734, 4.137, 11.812], [0.498, 8.069, 10.759], [10.432, 10.447, 5.272], [4.257, 4.004, 6.185], [9.601, 2.102, 14.4], [5.578, 5.249, 9.798], [0.596, 9.665, 10.531], [9.891, 0.256, 10.449], [0.467, 5.274, 8.583], [1.456, 9.796, 13.442], [6.966, 7.551, 13.917], [1.318, 10.286, 11.874], [6.55, 6.152, 6.068], [5.583, 9.847, 22.826], [8.048, 8.428, 21.484], [3.033, 9.971, 22.94], [9.909, 6.171, 13.463], [1.873, 8.716, 16.435], [0.374, 1.264, 20.96], [0.244, 1.135, 18.774], [10.556, 9.999, 22.983], [9.884, 1.424, 22.63], [1.814, 6.046, 14.908], [0.356, 8.24, 20.925], [8.972, 0.58, 19.418], [9.651, 4.762, 22.497], [7.993, 6.333, 16.688], [3.98, 0.407, 16.233], [7.218, 6.525, 19.362], [1.147, 3.004, 19.188], [0.35, 4.966, 20.766], [3.144, 6.628, 22.867], [8.072, 4.576, 21.313], [3.086, 1.767, 14.996], [0.648, 3.087, 22.776], [8.517, 6.454, 22.958], [6.804, 10.032, 21.257], [1.616, 10.123, 19.256], [5.851, 9.129, 16.769], [5.318, 5.225, 20.779], [0.571, 4.866, 18.44], [5.612, 1.372, 21.021], [1.748, 8.281, 18.435], [4.287, 8.311, 22.378], [1.977, 3.083, 21.251], [3.935, 8.922, 16.138], [2.8, 8.338, 20.964], [1.689, 10.034, 21.333], [9.176, 4.595, 18.317], [4.339, 1.124, 22.631], [5.568, 1.844, 18.988], [0.235, 10.153, 14.404], [9.71, 8.103, 22.535], [0.457, 6.514, 22.839], [10.231, 9.843, 17.443], [2.878, 4.876, 21.023], [5.209, 6.039, 17.961], [5.865, 1.815, 23.638], [3.872, 5.026, 19.109], [6.374, 10.237, 19.232], [8.735, 3.034, 23.339], [7.013, 6.403, 21.44], [7.24, 4.934, 18.019], [8.123, 0.944, 21.909], [4.011, 3.036, 19.114], [4.407, 5.012, 22.532], [5.984, 8.128, 18.596], [5.521, 8.274, 20.649], [0.132, 6.974, 18.09], [2.749, 4.898, 17.465], [3.564, 3.088, 22.701], [7.99, 8.6, 18.108], [3.796, 8.327, 18.078], [5.04, 2.328, 15.052], [5.636, 6.84, 22.814], [2.817, 1.22, 21.109], [1.771, 6.538, 21.269], [5.992, 0.586, 15.466], [0.416, 4.118, 16.297], [6.096, 4.367, 23.318], [9.484, 1.798, 17.272], [8.383, 6.559, 14.736], [2.197, 6.419, 19.272], [8.162, 0.083, 17.726], [6.925, 2.881, 22.399], [4.502, 7.26, 14.932], [6.473, 3.53, 14.579], [8.065, 4.534, 14.372], [5.223, 9.564, 14.243], [4.976, 7.695, 12.282], [9.517, 4.327, 13.318], [0.248, 9.251, 15.885], [9.129, 7.515, 17.385], [7.106, 1.864, 14.075], [8.078, 10.521, 15.4], [3.22, 0.806, 11.418], [6.748, 3.308, 19.128], [6.146, 4.38, 16.155], [1.472, 1.627, 16.124], [1.147, 6.625, 13.374], [4.214, 5.337, 15.976], [6.542, 1.333, 17.241], [2.914, 3.81, 15.067], [1.732, 8.249, 13.48], [10.414, 2.384, 15.941]]}, "run_times": ["melt and quench of 2 cells with the learned potential PET-MAD, 64 runs (164 atoms): 2,126 to 6,002 s each on 4 vCPUs (AMD EPYC, Intel Xeon).", "r²SCAN relaxation, 128 runs (164 atoms): 113 to 1,000 s each on 16 vCPUs (AMD EPYC, Intel Xeon).", "HSE06 single point, 4 runs (164 atoms): 379 to 558 s each on 16 vCPUs (AMD EPYC)."]}